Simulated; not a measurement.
{"material": "amorphous SiO₂/largely crystalline HfO₂ with an oxide layer of 50% Gd and 50% Sm", "family": "dipole layers between amorphous silica and largely crystalline hafnia", "design": {"dopant": "Sm", "codopant": "Gd", "share": 50}, "added_cations_1e14_per_cm2": {"Gd": 3.63, "Sm": 3.63}, "method": "Learned potentials made this structure. NEP89 quenched the two films, and PET-MAD relaxed them, and then, with every mass set to 25 u, melted the middle of the stack at 5000 K, held it at 3200 K for 4.5 ps, cooled it to 1400 K in 9 ps and then to 100 K, and relaxed it. r²SCAN in VASP at 420 eV (PAW, Γ point, dipole correction) then relaxed it for up to 12 steps, towards 0.12 eV/Å. Atoms tagged 0 stayed where the potentials put them, and those tagged 2 moved as one body. A threshold shift is the vacuum step of a blank, which is the same stack with a layer of HfO₂, less this stack's. The learned potential is poor for open 4f shells, so it melted Y in place of Gd, and only the DFT relaxation tells the two apart. There Gd is trivalent, with its 4f electrons held in the core, so their levels are left out of the gap. The learned potential is poor for open 4f shells, so it melted Y in place of Sm, and only the DFT relaxation tells the two apart. There Sm is trivalent, with its 4f electrons held in the core, so their levels are left out of the gap. Our DFT code has no PAW file of Eu, Gd or Yb with 4f in the core, so VASP calculated these cells. The undoped ones are our DFT code's.", "check_against_measurements": "This method missed its check: for six elements, differences between mean shifts were 0.32 V off, where 0.25 was allowed and predicting no change gives 0.44. That supports a large change's direction, and not its size. The other quantities are unchecked. Measured with Gd alone, in other stacks: about −0.35 V from a cap of unknown dose, though +0.11 V without the gate's silicon overlayer (Caraveo-Frescas et al., Applied Physics Letters, 2012). No measured shift was compared for Sm.", "limits": "There is no silicon channel, gate metal or fixed charge, and the layer was put at the interface by hand. The potentials have no explicit long-range electrostatics. PET-MAD's energies favour large dipoles more than r²SCAN's do, so it probably exaggerates differences between layers. The slab's free faces can set its gap. The melt's height is fixed by an assumed volume for each oxide, which the added thickness mostly repeats.", "note": "This is one small glass. Its step scatters from glass to glass by 0.6 to 1.2 V, depending on the layer, so only the mean of many is a prediction. A state's shares are of its weight inside VASP's PAW spheres, and another division would give other shares.", "caution": "Some of these results are doubtful; see the notes after them.", "zero_of_the_shifts": "The blank only adds HfO₂ to HfO₂, which should shift nothing, yet its vacuum step lies 0.26 ± 0.05 V from that of the stack with no layer, for an unknown cause. So the zero of these shifts is unsure by about that much, and those from the blank were mostly more negative than the measured ones.", "threshold_shift_of_all_cells_V": {"mean": -0.564, "standard_error": 0.083, "cells": 127, "mean_from_the_stack_with_no_layer": -0.296}, "r2SCAN": {"vacuum_step_hafnia_less_silica_eV": 0.148, "slab_gap_eV": 4.226, "highest_filled_state_shares": {"Si": 0.0, "O": 0.9, "Hf": 0.09, "Gd": 0.0, "Sm": 0.0}, "lowest_empty_state_shares": {"Si": 0.29, "O": 0.52, "Hf": 0.03, "Gd": 0.13, "Sm": 0.02}, "threshold_shift_V": -1.688, "largest_force_left_eV_per_angstrom": 0.119, "dopants": {"Gd": {"effective_coordination_number": 5.39, "oxygen_bond_angstrom": 2.297, "share_of_its_oxygens_on_Si": 0.52, "share_of_its_oxygens_on_Hf": 0.48}, "Sm": {"effective_coordination_number": 5.57, "oxygen_bond_angstrom": 2.335, "share_of_its_oxygens_on_Si": 0.35, "share_of_its_oxygens_on_Hf": 0.74}}, "Si_O_Si_bridges": 42, "oxygens_on_one_Si": 12, "O_O_bonds": 0}, "structure_from_the_learned_potentials": {"cell_angstrom": [10.5, 10.5, 30.0], "elements": "Si O Si O O O O Si Si Si O Si Si O O O O O Si O O O Si Si O O Si O O Si Si O Si O O O O O Si O O Si O O O O O Si Si O O O O Si Si O O O O O O Si Si O O O O Si O Si O O O Hf Hf O Hf Hf O Hf Hf O O O O O O O O O Hf Hf Hf O O O O O O O Hf Hf Hf Hf O O O O Hf O O O Hf O O Hf O O O O O Hf O O O O O Hf O O O O Hf O Hf Hf Hf Hf O O O O O Hf O O Gd O O Sm O O Gd O Sm O O O O Sm O Gd Sm Gd", "tags": "11111001000011011001110101010110000100111000010100101100000111001011101122211121121121111122211112121112121211111212221211212212111211111211122111111111111111111111", "positions_angstrom": [[6.699, 6.877, 10.106], [4.702, 7.524, 12.842], [3.458, 4.828, 9.806], [0.901, 9.585, 12.078], [7.346, 0.471, 10.204], [4.228, 0.771, 6.327], [3.615, 0.023, 8.682], [10.352, 6.139, 10.482], [8.544, 1.323, 6.443], [1.654, 8.799, 6.948], [7.317, 7.693, 6.425], [6.32, 3.353, 6.48], [7.975, 4.353, 11.169], [7.324, 3.293, 10.176], [10.498, 6.438, 8.869], [7.047, 5.678, 11.17], [9.486, 4.712, 10.624], [3.289, 8.769, 6.778], [4.272, 9.977, 7.297], [5.162, 7.408, 10.185], [8.884, 9.687, 12.371], [8.565, 5.384, 14.606], [1.027, 1.058, 6.159], [5.882, 2.933, 9.516], [3.034, 5.487, 8.344], [5.201, 1.75, 10.364], [7.544, 6.204, 7.067], [9.703, 7.312, 11.375], [8.376, 9.32, 8.308], [6.137, 0.726, 11.252], [9.122, 3.991, 14.068], [3.107, 3.1, 7.454], [0.102, 6.146, 7.289], [7.594, 2.522, 5.895], [7.888, 10.376, 6.028], [6.538, 1.391, 12.634], [9.104, 5.886, 6.76], [1.35, 9.315, 8.489], [2.371, 10.191, 11.7], [9.884, 0.034, 10.088], [1.183, 5.772, 11.281], [2.081, 4.222, 7.989], [1.308, 1.248, 7.764], [0.946, 4.78, 6.981], [2.177, 1.953, 5.381], [3.103, 0.332, 12.916], [8.712, 1.345, 8.088], [4.729, 8.372, 11.475], [7.343, 9.203, 7.028], [6.665, 4.953, 6.487], [5.428, 9.804, 11.475], [1.139, 9.95, 5.9], [3.114, 8.761, 11.217], [3.862, 4.355, 12.651], [8.544, 0.18, 9.212], [5.803, 9.532, 7.419], [6.145, 2.661, 7.958], [0.892, 7.412, 6.639], [7.179, 6.339, 8.646], [10.312, 1.538, 12.194], [2.054, 3.798, 9.631], [10.098, 0.041, 11.716], [2.012, 0.276, 8.876], [4.918, 3.121, 5.643], [3.635, 5.378, 11.312], [10.025, 1.533, 5.799], [2.007, 0.709, 10.437], [8.461, 8.154, 12.054], [4.909, 4.205, 9.565], [3.613, 2.255, 6.154], [3.18, 5.303, 13.786], [7.456, 8.142, 10.771], [1.887, 9.69, 22.77], [8.893, 8.019, 23.901], [0.154, 5.582, 22.292], [0.152, 3.74, 21.21], [8.961, 2.674, 21.648], [6.469, 2.716, 14.162], [8.903, 4.593, 22.798], [3.806, 5.817, 18.206], [5.326, 7.921, 20.256], [7.144, 6.774, 24.029], [7.109, 6.561, 20.271], [8.663, 9.92, 18.891], [5.392, 1.626, 23.475], [0.159, 1.199, 17.455], [8.906, 7.234, 18.511], [1.87, 6.967, 18.366], [3.577, 1.216, 17.591], [5.312, 1.601, 19.661], [3.634, 0.291, 23.308], [7.136, 0.29, 23.319], [5.391, 8.027, 23.894], [3.714, 9.083, 20.393], [3.659, 3.682, 21.254], [8.199, 3.764, 12.666], [2.052, 1.925, 19.684], [3.646, 9.213, 24.611], [8.742, 2.141, 19.64], [8.894, 1.623, 23.491], [0.058, 9.911, 18.264], [1.842, 2.395, 17.684], [1.897, 7.861, 16.28], [3.654, 5.585, 22.291], [7.201, 6.96, 16.228], [1.893, 1.627, 23.473], [7.119, 3.722, 21.255], [1.882, 7.12, 22.094], [7.065, 6.156, 18.068], [3.61, 1.137, 21.514], [8.522, 4.754, 18.044], [6.808, 9.257, 20.277], [1.828, 2.663, 21.68], [5.404, 4.599, 22.788], [0.277, 6.051, 16.485], [0.133, 0.289, 23.318], [5.384, 7.119, 22.088], [3.644, 6.772, 24.032], [6.076, 4.211, 15.528], [0.139, 9.209, 24.619], [1.996, 9.68, 18.777], [7.275, 0.81, 19.464], [7.133, 9.212, 24.619], [3.633, 6.359, 20.278], [1.903, 4.597, 22.789], [0.144, 6.768, 24.038], [7.178, 1.195, 21.513], [7.159, 5.583, 22.29], [0.446, 3.823, 17.916], [7.081, 1.644, 17.62], [3.141, 4.011, 17.626], [5.393, 9.692, 22.759], [3.479, 0.513, 19.541], [0.342, 6.21, 20.322], [10.35, 5.667, 18.416], [8.621, 8.202, 20.236], [5.394, 2.7, 21.68], [1.89, 8.022, 23.899], [2.898, 9.364, 15.732], [0.067, 8.839, 20.191], [0.134, 1.258, 21.574], [8.897, 7.116, 22.093], [8.887, 9.686, 22.773], [1.882, 7.925, 20.149], [1.154, 7.272, 14.47], [5.238, 1.685, 15.242], [9.292, 7.303, 15.37], [3.3, 6.354, 16.315], [2.926, 3.094, 12.416], [6.287, 6.098, 14.417], [2.046, 2.534, 15.646], [5.425, 4.122, 12.968], [5.243, 2.8, 17.274], [5.59, 4.783, 18.279], [1.83, 4.718, 15.437], [7.932, 7.57, 13.446], [0.207, 4.052, 13.777], [8.487, 2.782, 14.976], [0.039, 8.783, 16.66], [3.273, 0.803, 15.0], [5.277, 7.346, 18.35], [0.928, 3.292, 11.755], [8.968, 2.701, 17.422], [2.335, 7.073, 12.709]]}, "structure_after_r2SCAN": {"cell_angstrom": [10.5, 10.5, 30.0], "elements": "Si O Si O O O O Si Si Si O Si Si O O O O O Si O O O Si Si O O Si O O Si Si O Si O O O O O Si O O Si O O O O O Si Si O O O O Si Si O O O O O O Si Si O O O O Si O Si O O O Hf Hf O Hf Hf O Hf Hf O O O O O O O O O Hf Hf Hf O O O O O O O Hf Hf Hf Hf O O O O Hf O O O Hf O O Hf O O O O O Hf O O O O O Hf O O O O Hf O Hf Hf Hf Hf O O O O O Hf O O Gd O O Sm O O Gd O Sm O O O O Sm O Gd Sm Gd", "tags": "11111001000011011001110101010110000100111000010100101100000111001011101122211121121121111122211112121112121211111212221211212212111211111211122111111111111111111111", "positions_angstrom": [[6.627, 6.932, 10.056], [4.558, 7.598, 12.757], [3.414, 4.832, 9.816], [0.905, 9.639, 12.097], [7.355, 0.505, 10.211], [4.228, 0.771, 6.327], [3.615, 0.023, 8.682], [10.283, 6.183, 10.476], [8.544, 1.323, 6.443], [1.654, 8.799, 6.948], [7.317, 7.693, 6.425], [6.32, 3.353, 6.48], [7.852, 4.442, 11.138], [7.269, 3.332, 10.159], [10.498, 6.438, 8.869], [6.895, 5.74, 11.135], [9.366, 4.796, 10.598], [3.289, 8.769, 6.778], [4.272, 9.977, 7.297], [5.095, 7.467, 10.103], [8.854, 9.683, 12.38], [8.364, 5.507, 14.657], [1.027, 1.058, 6.159], [5.839, 2.934, 9.511], [3.034, 5.487, 8.344], [5.173, 1.73, 10.334], [7.544, 6.204, 7.067], [9.643, 7.358, 11.377], [8.376, 9.32, 8.308], [6.121, 0.743, 11.252], [8.892, 4.138, 14.039], [3.107, 3.1, 7.454], [0.102, 6.146, 7.289], [7.594, 2.522, 5.895], [7.888, 10.376, 6.028], [6.472, 1.436, 12.634], [9.104, 5.886, 6.76], [1.35, 9.315, 8.489], [2.357, 10.263, 11.645], [9.873, 0.015, 10.101], [1.104, 5.806, 11.276], [2.081, 4.222, 7.989], [1.308, 1.248, 7.764], [0.946, 4.78, 6.981], [2.177, 1.953, 5.381], [3.172, 0.396, 12.802], [8.712, 1.345, 8.088], [4.64, 8.43, 11.389], [7.343, 9.203, 7.028], [6.665, 4.953, 6.487], [5.434, 9.805, 11.428], [1.139, 9.95, 5.9], [3.05, 8.846, 11.087], [3.695, 4.444, 12.69], [8.544, 0.18, 9.212], [5.803, 9.532, 7.419], [6.145, 2.661, 7.958], [0.892, 7.412, 6.639], [7.179, 6.339, 8.646], [10.228, 1.537, 12.229], [2.006, 3.811, 9.62], [10.062, 0.044, 11.734], [2.012, 0.276, 8.876], [4.918, 3.121, 5.643], [3.548, 5.403, 11.305], [10.025, 1.533, 5.799], [1.949, 0.776, 10.403], [8.363, 8.184, 12.005], [4.85, 4.187, 9.576], [3.613, 2.255, 6.154], [3.098, 5.472, 13.799], [7.432, 8.187, 10.668], [1.486, 9.955, 22.686], [8.492, 8.283, 23.816], [-0.248, 5.847, 22.208], [-0.253, 4.007, 21.14], [8.554, 2.946, 21.589], [6.262, 2.772, 14.162], [8.501, 4.857, 22.713], [3.461, 6.076, 18.162], [4.946, 8.192, 20.193], [6.742, 7.038, 23.944], [6.728, 6.841, 20.196], [8.313, 10.193, 18.885], [4.99, 1.891, 23.39], [-0.186, 1.469, 17.487], [8.542, 7.53, 18.433], [1.536, 7.246, 18.318], [3.173, 1.454, 17.542], [4.921, 1.886, 19.592], [3.233, 0.556, 23.223], [6.734, 0.555, 23.235], [4.989, 8.292, 23.81], [3.351, 9.358, 20.314], [3.259, 3.957, 21.187], [8.013, 3.897, 12.638], [1.682, 2.217, 19.631], [3.244, 9.478, 24.526], [8.317, 2.405, 19.603], [8.492, 1.887, 23.406], [-0.311, 10.17, 18.228], [1.473, 2.668, 17.644], [1.545, 8.095, 16.258], [3.252, 5.85, 22.206], [6.854, 7.161, 16.192], [1.491, 1.891, 23.388], [6.713, 4.001, 21.187], [1.481, 7.384, 22.009], [6.703, 6.416, 18.057], [3.216, 1.413, 21.446], [8.174, 5.046, 18.079], [6.422, 9.517, 20.212], [1.426, 2.937, 21.616], [5.002, 4.864, 22.703], [-0.061, 6.412, 16.479], [-0.269, 0.553, 23.233], [4.983, 7.383, 22.004], [3.242, 7.036, 23.947], [5.912, 4.268, 15.518], [-0.262, 9.473, 24.535], [1.606, 9.957, 18.758], [6.886, 1.048, 19.426], [6.732, 9.476, 24.535], [3.262, 6.632, 20.21], [1.501, 4.861, 22.705], [-0.258, 7.032, 23.953], [6.759, 1.472, 21.455], [6.757, 5.848, 22.206], [0.129, 4.157, 17.752], [6.705, 1.775, 17.571], [2.788, 4.279, 17.56], [4.991, 9.956, 22.674], [3.094, 0.793, 19.493], [-0.039, 6.473, 20.25], [9.978, 5.949, 18.375], [8.25, 8.476, 20.172], [4.993, 2.974, 21.622], [1.488, 8.287, 23.815], [2.604, 9.528, 15.655], [-0.304, 9.074, 20.128], [-0.264, 1.533, 21.504], [8.495, 7.38, 22.008], [8.486, 9.951, 22.689], [1.52, 8.204, 20.091], [0.932, 7.413, 14.429], [4.976, 1.81, 15.208], [8.914, 7.564, 15.38], [2.997, 6.64, 16.297], [2.731, 3.185, 12.544], [5.955, 6.227, 14.359], [1.641, 2.736, 15.622], [5.251, 4.139, 12.96], [4.891, 2.999, 17.253], [5.238, 5.048, 18.19], [1.495, 4.977, 15.443], [7.704, 7.621, 13.339], [-0.035, 4.195, 13.693], [8.276, 2.88, 14.895], [-0.278, 9.1, 16.585], [2.935, 1.021, 14.93], [4.924, 7.598, 18.295], [0.76, 3.351, 11.754], [8.577, 2.967, 17.336], [2.155, 7.236, 12.696]]}, "notes_on_the_results": {"known_limit": "Where our DFT code holds a lanthanide's 4f shell in the core, it uses pslibrary's PAW files with an added f projector. That projector was set by agreement with VASP, so a repeat in VASP isn't wholly independent. "}, "run_times": ["melt and quench of 2 cells with the learned potential PET-MAD, 64 runs (164 atoms): 3,923 to 6,856 s each on 4 vCPUs (AMD EPYC).", "r²SCAN relaxation in VASP, 127 runs (164 atoms): 1,276 to 7,498 s each on 16 vCPUs (AMD EPYC, Intel Xeon).", "HSE06 single point in VASP, 4 runs (164 atoms): 1,474 to 2,266 s each on 16 vCPUs (AMD EPYC)."]}